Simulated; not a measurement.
{"formula": "La2SiO4Se", "space_group": "Pbcm", "property": "vacancy", "of": {"defect": "Si vacancy", "charge": 0}, "method": {"name": "r²SCAN supercell, relaxed in a fixed cell", "program": "dft", "known_error": "In 25 pure metals the vacancy's energy was 0.3 eV from the measured one on average and up to 1.1 eV off, and five vacancies other than O's in compounds with a gap were 0.2 to 1.1 eV too low; no alloy or metallic compound was checked, and of magnetic compounds only two oxides, whose O vacancies were 0.3 and 0.9 eV too high."}, "notes": ["It is in a supercell of 128 atoms that repeats every 13.4 Å.", "In the compound the chemical potential of Si is at most its element's, and wherever it is lower, the vacancy costs less by as much.", "Only the neutral defect was calculated, though in a crystal with a gap a charged one may cost less.", "The remaining notes are on the crystal's structure and ground state.", "The gap in r²SCAN is typically 20 to 30% too narrow, by our tests."], "caution": "Some of these results are doubtful; see the notes after them.", "structure": {"cell": {"a": 6.303, "b": 7.346, "c": 11.221}, "sites": [["La", "4c", 0.1067, 0.25, 0], ["La", "4d", 0.3754, 0.5381, 0.25], ["Si", "4c", 0.6114, 0.25, 0], ["O", "8e", 0.2341, 0.5789, 0.0325], ["O", "8e", 0.4529, 0.2313, 0.6154], ["Se", "4d", 0.0803, 0.8989, 0.25]], "relaxed_in": "r²SCAN", "starting_structure": "a calculated one from the Materials Project"}, "values": {"formation_energy_with_its_atom_put_in_its_element_eV": 8.02, "the_same_with_no_atom_moved_eV": 13.75, "element_as": "Si (space group Fd-3m)", "change_of_net_moment_muB": 0.0}, "ground_state": {"method": "r²SCAN", "program": "dft", "energy_above_hull_meV_per_atom": 0, "magnetic_order": "none"}, "notes_on_the_results": {"notes": ["Relaxing moves the nearest atoms: 4 O by 0.37 to 1.35 Å outwards. The distances that shorten by 0.4 Å or more, to under 3.6 Å, are 1 O–Se from 3.41 to 1.87 Å and 1 O–O from 3.25 to 2.77 Å.", "The crystal's gap in r²SCAN is 2.89 eV, and the vacancy leaves 2.0 empty states in it, about 2.1 eV above the valence band, and 2.0 holes in the valence band or near it. Electrons or holes crowd the band of so small a cell, and an estimate of that, 0.09 eV, has been taken off the energy.", "Many real oxides, nitrides and halides trap a hole on one or two anions beside a cation's vacancy, and a functional without exact exchange tends to spread it. So such a vacancy's empty levels may lie much deeper in the gap, and nothing here shows that it is a shallow acceptor.", "A learned potential (PET-OMat) gave DFT its first guess. It also pushed the atoms around this vacancy to look for other minima, and the lowest that it reached in that way led DFT to the form that counts. Such a search can miss a still lower one. Eight further starting structures for DFT had a new bond or two between the vacancy's anions, or one anion moved into the empty site. Those gave no clearly lower form. Also relaxed: the same site from the undistorted crystal, 0.82 eV higher (its largest move is O's 0.52 Å); the same site from a starting structure with an anion in the empty site, 2.56 eV higher (its largest move is O's 0.84 Å and its shortest new contact is O–O at 1.47 Å); the same site from a starting structure with bonded anions, 2.58 eV higher (its largest move is O's 0.84 Å and its shortest new contact is O–O at 1.47 Å); the same site from a starting structure with bonded anions, 2.65 eV higher; the same site from a starting structure with bonded anions, 2.79 eV higher; the same site from a starting structure with bonded anions, 3.26 eV higher; the same site from a starting structure with bonded anions, 5.69 eV higher; the same site from a starting structure with bonded anions, 6.10 eV higher."]}, "run_times": {"this_property": ["The learned potential PET-OMat, relaxations of a supercell with a vacancy (127 atoms, 1 defect position): 3.3 min on 16 vCPUs (AMD EPYC).", "r²SCAN relaxation in a fixed cell, 14 runs (4 k-points): from 37 s (127 atoms, 8 steps) to 4.3 min (127 atoms, spin-polarised, 7 steps) on 16 vCPUs, summing to 32 min.", "r²SCAN single point, 22 runs (127 atoms): from 37 s to 2.9 min (both of those: 4 k-points, spin-polarised) on 16 vCPUs, summing to 34 min.", "r²SCAN single point, 2 runs (32 atoms): 49 s (32 k-points) and 63 s (16 k-points) on 4 vCPUs.", "r²SCAN single point (127 atoms, 4 k-points, spin-polarised): 8.3 min on 4 vCPUs (Intel Xeon).", "Together these used 19 vCPU-hours.", "Its runs, timed or not, include those on the perfect crystal, but not any shared ones behind its element's energy."]}}